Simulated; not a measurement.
{"formula": "Ca8B3N8", "space_group": "C2/m", "property": "plasma frequency and Fermi velocity", "method": {"name": "r²SCAN", "program": "The DFT code and BoltzTraP2 26.3.1", "known_error": "In our tests on 28 metals, its plasma frequencies missed the measured ones by 13% in the median and were mostly too high, most of all in the magnets Fe and FeSn, at 1.7 and 2.6 times the measured."}, "notes": ["BoltzTraP2 interpolated the bands from 636 irreducible k-points. The sums over the Fermi surface are at 300 K, without spin–orbit coupling. The plasma frequency is Drude's, unscreened. All electrons are taken to have one mean free path λ, which isn't calculated. Correlations that make electrons heavier are left out.", "These are the figures of the magnetic order that is given, and can change much with that order.", "The remaining notes are on the crystal's structure and ground state.", "r²SCAN can give a metal moments that are too large, or that the real one lacks, and can choose the wrong order."], "caution": "Some of these results are doubtful; see the notes after them.", "values": {"plasma_frequency_eV": 0.78, "rms_fermi_velocity_1e5_m_per_s": 1.9, "resistivity_times_mean_free_path_1e-16_ohm_m2": 219, "lowest_plasma_frequency_eV": 0.68, "highest_plasma_frequency_eV": 0.88, "resistivity_times_mean_free_path_along_best_axis_1e-16_ohm_m2": 143, "resistivity_times_mean_free_path_along_worst_axis_1e-16_ohm_m2": 443, "spin_polarisation_of_current_percent": -64}, "structure": {"cell": {"a": 17.008, "b": 4.892, "c": 6.853, "beta": 106.93}, "sites": [["Ca", "4i", 0.1035, 0, 0.4407], ["Ca", "4i", 0.1749, 0, 0.9818], ["Ca", "4i", 0.3016, 0, 0.6894], ["Ca", "4i", 0.4661, 0, 0.2397], ["B", "2a", 0, 0, 0], ["B", "4i", 0.3119, 0, 0.2974], ["N", "4i", 0.0204, 0, 0.822], ["N", "4i", 0.2267, 0, 0.3327], ["N", "4i", 0.3202, 0, 0.0863], ["N", "4i", 0.3892, 0, 0.4825]], "relaxed_in": "r²SCAN", "starting_structure": "a calculated one from the Alexandria database"}, "ground_state": {"method": "r²SCAN", "program": "dft", "energy_above_hull_meV_per_atom": 81, "magnetic_order": "ferromagnetic", "kind_of_order_is_decided_in_this_method": false}, "notes_on_the_results": {"notes": ["The plasma frequency is 0.88 eV at 2° from c, 0.75 along b and 0.68 at 2° from the normal to the bc plane, with a root mean square of 0.78.", "The resistivity times λ is 143 × 10⁻¹⁶ Ω m² along c, 226 along b and 443 normal to the bc plane, with a harmonic mean of 219.", "The mean plasma frequency is 0.33 eV for the majority spin and 0.70 eV for the minority spin, which add in squares. In these sums the two spins have 0.08 and 0.01 states per eV and atom, with root-mean-square velocities of 0.88 and 4.41 × 10⁵ m/s. With one relaxation time, the current's spin polarisation is 64%, in favour of the minority spin.", "In this method it has few carriers, whose number rests on a slight overlap of the bands, so these figures are only rough.", "The remaining notes are on the crystal's structure and ground state.", "The magnetic order is undecided, since no order with opposed spins was tried.", "The ground state's bands, in r²SCAN, touch or overlap only slightly, and that functional can close a real gap."]}, "run_times": {"this_property": ["r²SCAN single point with band energies, 5 runs (19 atoms, 360 k-points, spin-polarised): from 36 s (bands at 88 k-points) to 70 s (bands at 636 k-points) on 16 vCPUs (AMD EPYC), summing to 4.2 min.", "BoltzTraP2, band interpolation and Boltzmann transport, 3 runs (19 atoms, 6 bands): from 3 s (88 irreducible k-points) to 3 s (636 irreducible k-points) on 4 vCPUs (AMD EPYC), summing to 9 s.", "Together these used 67 vCPU-minutes."]}}